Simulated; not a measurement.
{"property": "core-level binding energies and their shifts (XPS)", "surface": "bare Rh(111)", "species": "Ta(NMe2)5 (pentakis(dimethylamido)tantalum), after a reaction on the surface. It is split into C8H24N4Ta (bonded to the surface's Rh) and C2H6N (bonded to the surface's Rh). Within the adsorbate 1 Ta–N bond opened.", "series": ["Core levels of the products of the adsorption of compounds of Ta on bare Rh(111), changing the ligands", "Core levels of the products of the adsorption of Ta(NMe2)5 on the close-packed faces of bare metals, changing the metal"], "slab": "The slab was cut from the bulk crystal, with 4 atomic layers. The lowest 2 are held at the bulk's places. Here its cell has 64 Rh, Ta, 10 C, 5 N and 30 H in all, on 0.99 nm², which makes 1.01 of the added species per nm².", "definition": "A binding energy is the energy that takes one electron out of that atom's core shell, with the other electrons relaxed and the nuclei held, as in the main line of an X-ray photoelectron spectrum (XPS). It counts from the Fermi level. For a shift from a gas, the clean face's work function is added. A shift is this line less the other, so that a positive one is a higher binding energy. Its initial-state part is the change in the depth of the shell's Kohn–Sham level without a hole, and its final-state part is the rest, which is negative where the hole is better screened. Satellites, multiplets and vibrations are left out.", "method": "Plane-wave PAW DFT in VASP 6.6.1, in r²SCAN, RPBE and PBEsol, all on that one structure, with a cutoff of 450 eV, real-space projectors, Gaussian smearing of 0.15 eV, a Γ-centred 3×3 mesh, and the Coulomb kernel cut off across the vacuum. The PAW files are Rh, Ta_pv, C, N_GW and H. Each energy is the difference of two self-consistent total energies, with and without the hole (ΔSCF). The hole is spherical and has no spin, and the rest of the core is frozen. The runs have no spin. The electron goes to the Fermi level. Our own classical correction, for a charge and its mirror image with the calculated dipole, takes out the repulsion of the hole's periodic images. Charges are Bader's, from critic2, and count the hole's own. They're only a rough guide to a shift, since a hole makes its atom's basin swell, and the border between two atoms of one element moves easily. So a species' gain of Bader electrons overstates what the hole draws from the slab, most of all where its atom is bonded to the surface. A bond here is a distance within about 0.4 Å of the sum of two covalent radii.", "scale": "The calculation gives only differences, so each functional is made to match one measured line of each element, which no shift depends on: Ta 4f7/2 at 21.6 eV from the Fermi level in tantalum (as given by the X-Ray Data Booklet); N 1s at 405.52 eV in NH3 gas (as given by Jana and Herbert, 2023); C 1s at 290.84 eV in CH4 gas (as given by Wang and Chong, 2025); Rh 3d5/2 at 307.2 eV from the Fermi level in rhodium (as given by the X-Ray Data Booklet).", "known_errors": "Our lab check was on faces of metals, clean and with atoms or small molecules. r²SCAN missed 19 measured shifts of the substrate's own top atoms by 0.07 eV on average, or 20% of their mean size (RPBE by 0.06 eV and PBEsol by 0.06 eV), and by 0.1 at most, and had the right sign in 15 of the 15 of 0.2 eV or more. It missed 34 binding energies by 0.20 eV on average, or 0.05% (RPBE by 0.26 eV and PBEsol by 0.27 eV), and by 0.7 at most. In a change of those from one species or surface to another it missed by 0.29 eV, or 23% of the changes' mean size. That met our own marks. It had no case like this one, with such a species on this sort of substrate, so these values' errors may be larger. A transition metal's own line in a compound is less sure: r²SCAN missed 6 measured shifts of Ti, Cr, Fe and Co between gases by 0.45 eV on average, or 18% (HSE06 by 0.30 eV). The scale of Ta is set in a metallic crystal, and carries over to other materials less well. On such scales r²SCAN's binding energies of gases were off from measurements by -0.1 to +0.1 eV for Sn, -1.2 to -0.3 eV for Ti, -1.1 to -0.3 eV for Cr, +0.3 to +0.4 eV for Fe and +0.2 to +0.9 eV for Co (at most 0.3%), and no other element was tested. A distance between such a line and another element's has that error too, and shifts between like compounds should be surer. On the molecules by which we chose the PAW files, r²SCAN's shifts differed on average from those of all-electron PySCF, whose whole core relaxes, by 0.19 eV for Ta (6%; 3 molecules; 0.07 eV in the final-state part alone), 0.04 eV for N (1%; 8 molecules; 0.02 eV in the final-state part alone) and 0.05 eV for C (1%; 10 molecules; 0.03 eV in the final-state part alone). No all-electron calculation has tested the frozen core of Rh. In tests on Al, Cu or Ru, a line moved by 0.02 eV on average and 0.07 at most with the holes twice as far apart, at the same coverage (6 holes, in PBEsol); by 0.01 eV on average and 0.02 at most with a finer k-mesh (6 holes, in PBEsol); by 0.04 eV on average and 0.14 at most with a cutoff of 600 eV and exact projectors (6 holes, in r²SCAN). At the top of a tall species the holes' distance moved one by 0.11 eV. No thicker slab of a metal was tested. No shift of a surface species from a free molecule was checked against measurements, and such a one also has the error of the face's vacuum level. The lines are for this coverage, and include the field of the species in the other cells. In three PBEsol tests outside metals, a quarter of the coverage moved a line by 0.14 to 0.37 eV, or 14 to 27% of the species' change to the vacuum level. A line also depends on its structure: bonds 0.02 Å shorter moved one molecule's Hf 4f by 0.22 eV.", "substrate": {"about": "Its own lines are of a hole in a supercell of 64 atoms of the bulk crystal, at the slab's calculated lattice. The scales' crystals have lattices of their own, so even a pure metal's line can differ a little from the one that sets its scale.", "binding_energy_eV": {"Rh 3d5/2": {"r²SCAN": 307.22, "RPBE": 307.22, "PBEsol": 307.22}}, "clean_face's_work_function_eV": {"r²SCAN": 5.14, "RPBE": 4.97, "PBEsol": 5.29}, "work_function_with_the_species_in_r²SCAN_eV": 3.16}, "lines": [{"line": "Ta 4f7/2", "atom": "Ta1", "which_is": "Ta in C8H24N4Ta, bonded to 4 N, and to Rh of the surface", "atoms_like_it_with_itself": 1, "bond_lengths_ang": {"N": [2.04, 2.06, 2.08, 2.34], "surface Rh": [2.47]}, "height_over_the_clean_face's_outermost_heavy_atom_ang": 2.4, "binding_energy_eV": {"r²SCAN": 24.09, "RPBE": 23.85, "PBEsol": 23.75}, "shifts": [{"from": "free Ta(NMe2)5's Ta bonded to 5 N", "eV": {"r²SCAN": -0.15, "RPBE": -0.19, "PBEsol": 0.14}, "initial-state_part_in_r²SCAN_eV": 2.24, "final-state_part_in_r²SCAN_eV": -2.39}], "in_r²SCAN": {"bader_charge_without_and_with_the_hole_e": [2.21, 1.75], "species'_gain_of_bader_electrons_with_the_hole": 1.15, "correction_for_the_hole's_images_already_included_eV": 0.0}}, {"line": "N 1s", "atom": "N2", "which_is": "N in C2H6N, bonded to 2 C, and to 2 Rh of the surface", "atoms_like_it_with_itself": 1, "bond_lengths_ang": {"C": [1.46, 1.47], "surface Rh": [2.07, 2.15]}, "height_over_the_clean_face's_outermost_heavy_atom_ang": 1.8, "binding_energy_eV": {"r²SCAN": 398.44, "RPBE": 398.5, "PBEsol": 398.69}, "shifts": [{"from": "free Ta(NMe2)5's N bonded to 2 C and Ta (the mean of 5 such atoms, at 402.88 eV in r²SCAN, which lie from 402.74 to 403.32)", "eV": {"r²SCAN": 0.69, "RPBE": 0.64, "PBEsol": 0.92}, "initial-state_part_in_r²SCAN_eV": 3.35, "final-state_part_in_r²SCAN_eV": -2.66}], "in_r²SCAN": {"bader_charge_without_and_with_the_hole_e": [-1.01, -1.1], "species'_gain_of_bader_electrons_with_the_hole": 0.79, "correction_for_the_hole's_images_already_included_eV": 0.0}}, {"line": "C 1s", "atom": "C3", "which_is": "C in C2H6N, bonded to 3 H and N", "atoms_like_it_with_itself": 2, "bond_lengths_ang": {"H": [1.09, 1.1, 1.11], "N": [1.47]}, "height_over_the_clean_face's_outermost_heavy_atom_ang": 2.6, "binding_energy_eV": {"r²SCAN": 285.23, "RPBE": 285.19, "PBEsol": 285.16}, "shifts": [{"from": "free Ta(NMe2)5's C bonded to 3 H and N", "eV": {"r²SCAN": -0.31, "RPBE": -0.42, "PBEsol": -0.19}, "initial-state_part_in_r²SCAN_eV": 2.1, "final-state_part_in_r²SCAN_eV": -2.41}], "in_r²SCAN": {"bader_charge_without_and_with_the_hole_e": [0.35, -0.79], "species'_gain_of_bader_electrons_with_the_hole": 0.66, "correction_for_the_hole's_images_already_included_eV": -0.01}}, {"line": "N 1s", "atom": "N4", "which_is": "N in C8H24N4Ta, bonded to 2 C and Ta, and to Rh of the surface", "atoms_like_it_with_itself": 2, "bond_lengths_ang": {"C": [1.46, 1.47], "Ta": [2.34], "surface Rh": [2.09]}, "height_over_the_clean_face's_outermost_heavy_atom_ang": 2.3, "binding_energy_eV": {"r²SCAN": 398.39, "RPBE": 398.4, "PBEsol": 398.56}, "shifts": [{"from": "free Ta(NMe2)5's N bonded to 2 C and Ta (the mean of 5 such atoms, at 402.88 eV in r²SCAN, which lie from 402.74 to 403.32)", "eV": {"r²SCAN": 0.64, "RPBE": 0.54, "PBEsol": 0.79}, "initial-state_part_in_r²SCAN_eV": 2.97, "final-state_part_in_r²SCAN_eV": -2.33}], "in_r²SCAN": {"bader_charge_without_and_with_the_hole_e": [-1.14, -1.15], "species'_gain_of_bader_electrons_with_the_hole": 0.75, "range_of_the_like_atoms'_initial-state_shifts_from_this_one_eV": [0.0, 0.34], "correction_for_the_hole's_images_already_included_eV": -0.01}}, {"line": "N 1s", "atom": "N5", "which_is": "N in C8H24N4Ta, bonded to 2 C and Ta", "atoms_like_it_with_itself": 1, "bond_lengths_ang": {"C": [1.44, 1.44], "Ta": [2.06]}, "height_over_the_clean_face's_outermost_heavy_atom_ang": 4.3, "doubt": "With a hole in every cell the work function is under 2 eV, so the species probably draws too many electrons. In one such test, putting the holes twice as far apart cut those by 30%, and the line by 0.11 eV. The hole draws much of an electron from the slab, although it lies over 4 Å above the surface. That state may be weak in a spectrum, whose main line would then lie higher.", "binding_energy_eV": {"r²SCAN": 397.92, "RPBE": 397.93, "PBEsol": 398.08}, "shifts": [{"from": "free Ta(NMe2)5's N bonded to 2 C and Ta (the mean of 5 such atoms, at 402.88 eV in r²SCAN, which lie from 402.74 to 403.32)", "eV": {"r²SCAN": 0.17, "RPBE": 0.07, "PBEsol": 0.31}, "initial-state_part_in_r²SCAN_eV": 1.78, "final-state_part_in_r²SCAN_eV": -1.61}], "in_r²SCAN": {"bader_charge_without_and_with_the_hole_e": [-1.25, -1.19], "species'_gain_of_bader_electrons_with_the_hole": 0.83, "correction_for_the_hole's_images_already_included_eV": -0.1}}, {"line": "N 1s", "atom": "N6", "which_is": "N in C8H24N4Ta, bonded to 2 C and Ta", "atoms_like_it_with_itself": 1, "bond_lengths_ang": {"C": [1.44, 1.46], "Ta": [2.04]}, "height_over_the_clean_face's_outermost_heavy_atom_ang": 3.2, "binding_energy_eV": {"r²SCAN": 397.93, "RPBE": 397.93, "PBEsol": 398.07}, "shifts": [{"from": "free Ta(NMe2)5's N bonded to 2 C and Ta (the mean of 5 such atoms, at 402.88 eV in r²SCAN, which lie from 402.74 to 403.32)", "eV": {"r²SCAN": 0.18, "RPBE": 0.07, "PBEsol": 0.31}, "initial-state_part_in_r²SCAN_eV": 2.16, "final-state_part_in_r²SCAN_eV": -1.98}], "in_r²SCAN": {"bader_charge_without_and_with_the_hole_e": [-1.22, -1.18], "species'_gain_of_bader_electrons_with_the_hole": 0.76, "correction_for_the_hole's_images_already_included_eV": -0.03}}, {"line": "C 1s", "atom": "C7", "which_is": "C in C8H24N4Ta, bonded to 3 H and N", "atoms_like_it_with_itself": 8, "bond_lengths_ang": {"H": [1.09, 1.1, 1.1], "N": [1.44]}, "height_over_the_clean_face's_outermost_heavy_atom_ang": 5.2, "doubt": "With a hole in every cell the work function is under 2 eV, so the species probably draws too many electrons. In one such test, putting the holes twice as far apart cut those by 30%, and the line by 0.11 eV. The hole draws much of an electron from the slab, although it lies over 4 Å above the surface. That state may be weak in a spectrum, whose main line would then lie higher.", "binding_energy_eV": {"r²SCAN": 286.11, "RPBE": 286.05, "PBEsol": 286.02}, "shifts": [{"from": "free Ta(NMe2)5's C bonded to 3 H and N", "eV": {"r²SCAN": 0.58, "RPBE": 0.43, "PBEsol": 0.66}, "initial-state_part_in_r²SCAN_eV": 2.0, "final-state_part_in_r²SCAN_eV": -1.42}], "in_r²SCAN": {"bader_charge_without_and_with_the_hole_e": [0.39, -0.76], "species'_gain_of_bader_electrons_with_the_hole": 0.8, "range_of_the_like_atoms'_initial-state_shifts_from_this_one_eV": [-0.15, 0.09], "correction_for_the_hole's_images_already_included_eV": -0.13}}, {"line": "Rh 3d5/2", "atom": "Rh8", "which_is": "surface Rh bonded to 9 Rh, and to Ta of the species", "atoms_like_it_with_itself": 1, "bond_lengths_ang": {"Rh": "2.65 to 2.78", "species Ta": [2.47]}, "height_over_the_clean_face's_outermost_heavy_atom_ang": 0.2, "binding_energy_eV": {"r²SCAN": 307.15, "RPBE": 307.1, "PBEsol": 307.06}, "shifts": [{"from": "the substrate's own line", "eV": {"r²SCAN": -0.07, "RPBE": -0.12, "PBEsol": -0.15}, "initial-state_part_in_r²SCAN_eV": -0.37, "final-state_part_in_r²SCAN_eV": 0.3}], "in_r²SCAN": {"bader_charge_without_and_with_the_hole_e": [-0.38, -0.44], "correction_for_the_hole's_images_already_included_eV": 0.0}}, {"line": "Rh 3d5/2", "atom": "Rh9", "which_is": "surface Rh bonded to H and 9 Rh", "atoms_like_it_with_itself": 1, "bond_lengths_ang": {"H": [1.99], "Rh": "2.62 to 2.69"}, "height_over_the_clean_face's_outermost_heavy_atom_ang": 0.0, "binding_energy_eV": {"r²SCAN": 306.85, "RPBE": 306.84, "PBEsol": 306.85}, "shifts": [{"from": "the substrate's own line", "eV": {"r²SCAN": -0.37, "RPBE": -0.38, "PBEsol": -0.37}, "initial-state_part_in_r²SCAN_eV": -0.44, "final-state_part_in_r²SCAN_eV": 0.07}], "in_r²SCAN": {"bader_charge_without_and_with_the_hole_e": [-0.03, -0.14], "correction_for_the_hole's_images_already_included_eV": 0.0}}, {"line": "Rh 3d5/2", "atom": "Rh10", "which_is": "surface Rh bonded to 9 Rh, and to N of the species", "atoms_like_it_with_itself": 4, "bond_lengths_ang": {"Rh": "2.67 to 2.87", "species N": [2.18]}, "height_over_the_clean_face's_outermost_heavy_atom_ang": 0.3, "binding_energy_eV": {"r²SCAN": 307.11, "RPBE": 307.07, "PBEsol": 307.07}, "shifts": [{"from": "the substrate's own line", "eV": {"r²SCAN": -0.11, "RPBE": -0.15, "PBEsol": -0.15}, "initial-state_part_in_r²SCAN_eV": -0.28, "final-state_part_in_r²SCAN_eV": 0.17}], "in_r²SCAN": {"bader_charge_without_and_with_the_hole_e": [0.01, -0.09], "range_of_the_like_atoms'_initial-state_shifts_from_this_one_eV": [-0.03, 0.09], "correction_for_the_hole's_images_already_included_eV": 0.0}}], "agreement_of_the_functionals": {"shifts_whose_sign_they_agree_on": 6, "shifts_whose_sign_they_disagree_on": 1, "other_shifts_within_0.1_eV_of_zero_in_one_or_more": 3, "their_mean_span": "0.19 eV, or 60% of the shifts' mean size"}, "clean_face's_top_atoms'_binding_energies_in_r²SCAN_eV": ["Rh bonded to 9 Rh, 0.0 Å deep: 306.79", "Rh bonded to 12 Rh, 2.2 Å deep: 307.41"], "structure": {"about": "In Å, with z along the outward normal. The atoms with lines are numbered, and the rest of the species and the slab's nearest atoms follow.", "cell_ang": [[10.714, 0.0, 0.0], [-5.357, 9.279, 0.0], [0.0, 0.0, 23.0]], "atoms": ["Ta1 0.00 0.00 0.00", "N2 -5.95 0.29 -0.66", "C3 -6.12 -0.92 0.15", "N4 -0.40 -2.30 -0.19", "N5 0.61 -0.67 1.85", "N6 0.65 1.77 0.79", "C7 -0.24 -1.41 2.75", "Rh8 0.92 0.33 -2.27", "Rh9 2.18 2.66 -2.46", "Rh10 -1.86 0.36 -2.15", "C -6.04 1.44 0.24", "H -5.93 2.39 -0.31", "H -7.00 1.45 0.75", "H -5.25 1.40 1.00", "H -7.17 -1.04 0.43", "H -5.53 -0.87 1.08", "H -5.80 -1.83 -0.38", "C 0.20 2.16 2.13", "C 1.49 2.84 0.31", "H 1.06 2.24 2.81", "H -0.50 1.44 2.54", "H -0.28 3.14 2.09", "H 2.17 2.46 -0.49", "H 2.15 3.21 1.11", "H 0.92 3.70 -0.08", "C -1.49 -3.19 0.22", "C 0.83 -3.00 0.21", "H -2.47 -2.82 -0.09", "H -1.48 -3.37 1.31", "H -1.36 -4.19 -0.26", "H 0.84 -3.18 1.29", "H 1.73 -2.43 -0.06", "H 0.90 -3.99 -0.29", "C 1.86 -0.38 2.52", "H 2.45 0.33 1.94", "H 2.47 -1.29 2.65", "H 1.70 0.03 3.53", "H -0.42 -0.82 3.67", "H -1.22 -1.61 2.31", "H 0.19 -2.37 3.08", "C -2.90 -0.15 0.71", "N -1.96 0.71 0.00", "C -2.31 2.10 0.30", "H -2.66 -1.20 0.59", "H -2.91 0.10 1.78", "H -3.89 0.00 0.28", "H -3.28 2.35 -0.16", "H -2.43 2.23 1.39", "H -1.55 2.79 -0.07", "Rh -7.15 0.35 -2.35", "Rh -0.47 -2.01 -2.26", "Rh -5.83 -2.04 -2.49", "Rh -4.56 0.34 -2.30", "Rh -5.84 2.71 -2.48", "Rh 0.89 -4.31 -2.47", "Rh 3.53 4.98 -2.47", "Rh -3.16 2.67 -2.46", "Rh 2.22 -1.99 -2.46", "Rh -3.17 -1.99 -2.46", "Rh 2.22 1.10 -4.57", "Rh -0.49 2.67 -2.47", "Rh 0.86 3.41 -4.62", "Rh 3.54 3.43 -4.60", "Rh 0.85 4.98 -2.47", "Rh 0.86 -1.20 -4.57", "Rh -0.47 1.09 -4.55", "Rh -3.16 1.08 -4.53", "Rh -1.80 -1.19 -4.53", "Rh -7.16 -4.31 -2.48"]}, "run_times": ["the ground state of a slab in VASP, in PBEsol and then RPBE and then r²SCAN (110 atoms): 2,904 s on 16 vCPUs (AMD EPYC).", "a core hole of a slab in VASP, in PBEsol and then RPBE and then r²SCAN, 10 runs (110 atoms): 1,663 to 3,284 s each on 16 vCPUs (AMD EPYC, Intel Xeon)."]}